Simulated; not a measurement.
{"defect": "N in place of Si", "place": "2.0 Å into the Si₀.₇₅Ge₀.₂₅ from interface 2, strained Si₀.₇₅Ge₀.₂₅(001) under SiO₂", "stack": "SiO₂ on strained Si₀.₇₅Ge₀.₂₅(001)", "series": ["N on the Si site of Si₀.₇₅Ge₀.₂₅ in a stack of SiO₂ on strained Si₀.₇₅Ge₀.₂₅(001), by its depth at interface 2, strained Si₀.₇₅Ge₀.₂₅(001) under SiO₂"], "model": "The clean cell has 208 atoms and is 10.9 × 10.9 Å in the plane. It repeats 18 Å of Si₀.₇₅Ge₀.₂₅ and 12 Å of amorphous SiO₂, with no vacuum. In the plane the Si₀.₇₅Ge₀.₂₅ has r²SCAN's lattice constant of Si (a = 5.444 Å). The alloy is ordered, but its atoms that bond to the film's anions are all Si, and so are those that bear H. Its band edges are those of a 16-atom cell of another order, which in r²SCAN lay within 0.06 eV (about 10% of the gap) of the mean of six random 64-atom ones. The film is one small, fully bonded network of about 2.2 g/cm³, which stands in for the glass. The channel's atoms with one, two and three bonds to O number 2, 5 and 2 at interface 1, and 2, 5 and 0 at interface 2. The cell has the bonds of a model of SiO₂ on Si(001). That is one of 48 networks that were annealed by switching bonds under a model of springs, with six H atoms on chosen sorts of site. The learned potential PET-MAD relaxed the lowest, and r²SCAN chose among eight for a low energy, a clean gap, a small field in the channel and a usual density. The cell was aged until 47 anneals and pushes with PET-MAD proposed nothing that r²SCAN put 0.01 eV lower. r²SCAN then relaxed its atoms and its period. A real interface has many local structures, and this is only one. The disorder of so small a cell leaves a built-in field of about 0.5 V/nm in the film, in HSE06, which shifts its levels with depth. The alloy's order has two planes of pure Si and two of half Ge in turn, which a trend with depth will follow. The three planes beside interface 2 have no Ge.", "method": "Plane-wave PAW DFT in our DFT code, with waves that fade out about a cutoff of 510 eV and end at 561, the one k-point (¼, ¼, ¼) and 0.01 eV of Gaussian smearing. The meta-GGA r²SCAN and the screened hybrid HSE06 each relaxed all the atoms, at a fixed lattice. The learned potential PET-MAD, which knows no charge, relaxed 98 starts near this site and proposed 17 forms. Rough neutral single points, and then the relaxed states' orbitals, suggested which charges could be stable with the Fermi level between about -0.3 and 1.2 eV on HSE06's scale below. No charge past ±4 was tried, nor past ±2 in a cell that differs from the clean one only by an O atom or an added H. r²SCAN relaxed the likeliest forms, and some that were built by rule, with the charge +1, 0, −1, −2 or −3. In each charge that it held, it also relaxed any new form among the lowest two that another learned potential found from those forms and 32 or more distortions. That search had two rounds, whose starts and forms are counted together, repeats included. The second had more and other distortions, and handed up to twice as many forms to r²SCAN. HSE06 relaxed the lowest of them and further starts, with the charge +1, 0, −1, −2 or −3. Each charge's lowest state was then solved again, in every functional, with a free spin and a search for lower electronic states. A charge counts only if it stays at the defect. Its periodic images are removed by this study's own solution of Komsa and Pasquarello's model, with a Gaussian charge and a fitted dipole between layers of calculated permittivity, lined up at the far atoms. As a check, HSE06 relaxed each state again in a cell of twice the area, without that search. A layer's band edges are calculated apart, in the same functional on a k-mesh, and lined up by the potential at its inner atoms. They are the bulk material's, and lack a thin layer's confinement, though a monolayer's are those of the lone sheet. A crystal's have r²SCAN's shift from spin–orbit coupling, which nothing else has, and a glass's lie in the tails of its bands. No energy has vibrations or temperature.", "known_errors": "Against 10 measured levels of dangling bonds at Si and SiC under SiO₂, HSE06 was 0.58 eV off on average (28% of the gap). That failed our check, as it did no better between like cases than predicting no change. On Si its +1/0 levels were on average 0.31 eV too low (28%), and its 0/−1 levels 0.13 eV too high (12%). On SiC those of a C adatom over a second-layer C, which may not be the measured centre, were 2.01 eV too high (62%). Against 46 measured levels of main-group defects in bulk crystals, placed in the middle of such stacks' channels, HSE06 gave a value for 43, and was 0.13 eV off on average (7% of the gap). That missed our marks, but beat predicting no change between like cases. Against 24 measured levels of transition metals placed likewise, HSE06 was 0.18 eV off on average (13% of the gap). That passed our check. Against 9 measured levels in insulators, which are less surely assigned, HSE06 gave a value for 7, and was 0.54 eV off on average (8% of the insulator's calculated gap), mostly too low. That missed our marks, but beat predicting no change between like cases. Against 36 measured valence offsets at insulators, HSE06 was 0.73 eV off on average (36% of their size), mostly too low. That missed our marks, but beat predicting no change between like cases. HSE06's isotropic hyperfine couplings were a median of 22% from 9 measured ones. That missed our marks, but beat predicting no change between like cases. A 4×4 k-mesh moved r²SCAN's formation energies of seven defects by up to 0.03 eV (about 1%) in a stack on Si that is 12 Å wide, and a Si vacancy's by 0.18 eV (about 5%) in one of 11 Å. The search for forms had one round unless the method says two, and it can miss a lower one, above all in a glass. After one round, a harder search put some charge over 0.1 eV lower in r²SCAN in 18 of 70 random defects, by 0.55 eV on average (19% of those formation energies) and up to 1.3. After two, a third round did so in 8 of 50 others, by 0.47 eV on average (23% of those formation energies) and up to 1.0. A state with fewer than two unpaired electrons had our DFT code's light search for lower electronic states, and its standard one lowered none of 180 such states. In 139 defects, VASP's r²SCAN levels on the same structures differed by 0.02 eV on average (0.8% of the first layer's HSE06 gap).", "notes": ["In HSE06 these atoms have left their sites in the clean stack, by up to 2.7 Å: in charge +1, 0 and −1, N209 and Si12. The energies and levels of such a charge include that rearrangement.", "In HSE06's charge −1 the defect's rebonding has left Si19 short of a bond, about 5 Å away and 3.2 Å into the Si₀.₇₅Ge₀.₂₅ from interface 2, strained Si₀.₇₅Ge₀.₂₅(001) under SiO₂. A carrier on such an atom counts as staying at the defect, but the place given and the model of the images don't follow it there. ", "At a level outside the gap of Si₀.₇₅Ge₀.₂₅, one of the two charges would in time give its carrier to those bands. It stays at the defect here, since this thin cell's gap is wider or its own atoms hold it."], "conventions": "Edges, levels and orbitals count from each functional's own valence edge of Si₀.₇₅Ge₀.₂₅, where that layer comes nearest to the defect. A formation energy has the Fermi level there, and exchanges atoms with N₂ molecules and Si. A solid element has its r²SCAN structure, a dense k-mesh, and no spin unless it's Cr, Mn, Fe, Co or Ni. Atoms keep their numbers in the clean stack. The near atoms' places count from the defect's centre, with z across the layers. Each is at its periodic image nearest that, so a bond may cross the cell's edge. An IAO charge is an atom's charge in our DFT code's intrinsic atomic orbitals. A distortion includes any shift of whole layers against each other, which so small a cell can exaggerate.", "the_site_in_the_clean_stack_in_HSE06": {"atoms": [{"atom": "Si3", "bonds_angstrom": ["O 1.649", "O 1.651", "Si 2.351", "Si 2.391"], "bond_angles_degrees": [105.3, 107.1, 108.0, 110.4, 110.6, 115.4], "iao_charge": 1.08}]}, "band_edges_eV": {"HSE06": {"Si₀.₇₅Ge₀.₂₅": {"valence": 0.0, "conduction": 0.91}, "amorphous SiO₂": {"valence": -4.39, "conduction": 3.08}}, "HISS": {"Si₀.₇₅Ge₀.₂₅": {"valence": 0.0, "conduction": 1.17}, "amorphous SiO₂": {"valence": -4.91, "conduction": 3.63}}, "TASK": {"Si₀.₇₅Ge₀.₂₅": {"valence": 0.0, "conduction": 0.84}, "amorphous SiO₂": {"valence": -4.14, "conduction": 4.36}}, "r²SCAN": {"Si₀.₇₅Ge₀.₂₅": {"valence": 0.0, "conduction": 0.57}, "amorphous SiO₂": {"valence": -3.77, "conduction": 2.59}}, "G₀W₀ from HSE06, in the bulk crystal, on HSE06's scale, with no like correction to the defect's levels": {"known_error": "G₀W₀'s edges aren't shown to be better than the hybrids'. It has no vertex terms or vibrations, its gap of Si is 1.41 eV, or 26% over the 1.12 measured at room temperature, and a start from r²SCAN made seven crystals' gaps 6 to 15% narrower.", "Si₀.₇₅Ge₀.₂₅": {"valence": -0.55, "conduction": 0.63}}}, "lowest held charges as the Fermi level rises through the gap of Si₀.₇₅Ge₀.₂₅": {"HSE06": ["−1"], "HISS": ["−1"], "TASK": ["−1"], "r²SCAN": ["−1"]}, "charge_transition_levels": [{"charges": "+1/0", "eV": {"HSE06": -0.07, "HISS": 0.01, "TASK": -0.3, "r²SCAN": -0.26}, "against Si₀.₇₅Ge₀.₂₅": {"under the valence edge": ["HSE06", "TASK", "r²SCAN"], "in the gap": ["HISS"]}, "in_HSE06": {"both_charges_can_be_the_lowest": false, "mass_weighted_distortion_angstrom_root_u": 2.6, "from the edges of Si₀.₇₅Ge₀.₂₅, eV": {"over_valence": -0.07, "under_conduction": 0.98}, "from the edges of amorphous SiO₂, eV": {"over_valence": 4.33, "under_conduction": 3.15}, "at the fixed atoms of charge +1": {"vertical_level_eV": 0.19, "relaxation_energy_eV": 0.25}, "at the fixed atoms of charge 0": {"vertical_level_eV": -0.32, "relaxation_energy_eV": 0.25}, "eV in a cell of twice the area": -0.11}}, {"charges": "+1/−1", "eV": {"HSE06": -0.26, "HISS": -0.07, "TASK": -0.39, "r²SCAN": -0.42}, "against Si₀.₇₅Ge₀.₂₅": {"under the valence edge": ["HSE06", "HISS", "TASK", "r²SCAN"]}, "in_HSE06": {"both_charges_can_be_the_lowest": true, "mass_weighted_distortion_angstrom_root_u": 19.9, "that without the shift of the whole Si₀.₇₅Ge₀.₂₅ against the rest": 17.5, "note": "The two charges differ in their bonds, so the distortion and any relaxation energy include that rebonding, which may have a barrier.", "from the edges of Si₀.₇₅Ge₀.₂₅, eV": {"over_valence": -0.26, "under_conduction": 1.18}, "from the edges of amorphous SiO₂, eV": {"over_valence": 4.13, "under_conduction": 3.34}, "eV in a cell of twice the area": -0.22}}, {"charges": "0/−1", "eV": {"HSE06": -0.46, "HISS": -0.15, "TASK": -0.48, "r²SCAN": -0.57}, "against Si₀.₇₅Ge₀.₂₅": {"under the valence edge": ["HSE06", "HISS", "TASK", "r²SCAN"]}, "in_HSE06": {"both_charges_can_be_the_lowest": false, "mass_weighted_distortion_angstrom_root_u": 19.5, "that without the shift of the whole Si₀.₇₅Ge₀.₂₅ against the rest": 17.2, "note": "The two charges differ in their bonds, so the distortion and any relaxation energy include that rebonding, which may have a barrier.", "from the edges of Si₀.₇₅Ge₀.₂₅, eV": {"over_valence": -0.46, "under_conduction": 1.37}, "from the edges of amorphous SiO₂, eV": {"over_valence": 3.94, "under_conduction": 3.54}, "at the fixed atoms of charge 0": {"vertical_level_eV": 0.91, "relaxation_energy_eV": 1.37}, "eV in a cell of twice the area": -0.34}}], "U = E(q+1) + E(q−1) − 2E(q), in eV, by q": {"0": {"HSE06": -0.39, "HISS": -0.16, "TASK": -0.18, "r²SCAN": -0.31}, "−1": {"r²SCAN": 2.03}}, "charge_states": [{"charge": "+1", "formation_energy_eV": {"HSE06": 3.32, "HISS": 3.5, "r²SCAN": 3.21}, "in_HSE06": {"net_spin_moment_mu_B": 0, "atoms": [{"atom": "N209", "bonds_angstrom": {"Si12": 1.754, "Si17": 1.855, "Si11": 1.892}, "bond_angles_degrees": [111.1, 123.1, 124.0], "iao_charge": -0.98}, {"atom": "Si12", "bonds_angstrom": {"O160": 1.656, "O205": 1.664, "N209": 1.754, "Si2": 2.59}, "bond_angles_degrees": [104.8, 105.5, 109.5, 109.9, 112.5, 114.3], "iao_charge": 1.28, "iao_charge_in_the_clean_stack": -0.17}, {"atom": "Si17", "bonds_angstrom": {"N209": 1.855, "Ge27": 2.362, "Si9": 2.409, "Si26": 2.561}, "bond_angles_degrees": [90.7, 97.2, 100.0, 110.0, 118.4, 137.7], "iao_charge": 0.41, "iao_charge_in_the_clean_stack": 0.02}, {"atom": "Si20", "bonds_angstrom": {"Ge31": 2.314, "Si28": 2.328, "Si15": 2.331}, "bond_angles_degrees": [115.9, 119.5, 120.1], "iao_charge": 0.23, "iao_charge_in_the_clean_stack": 0.02}], "new_bonds_angstrom": {"Si11–N209": 1.89, "Si12–O160": 1.66, "Si12–O205": 1.66, "Si12–N209": 1.75, "Si17–N209": 1.85}, "broken_bonds_angstrom": {"Si12–Si17": 3.19, "Si12–Si20": 3.9}, "largest_move_of_a_host_atom_angstrom": {"within 5 Å": 1.54, "beyond": 0.45}, "localised_orbitals": [{"eV": 0.22, "spin": "both", "filling": 0.0, "share_on_the_near_atoms": 0.53, "largest_shares": {"Si20": 0.4}}], "included_correction_for_periodic_images_eV": 0.01, "near_atoms_angstrom": {"N209": [0.07, 0.0, 0.03], "Si12": [1.01, 0.08, -1.45], "Si11": [-1.06, 1.51, 0.21], "Si17": [-0.11, -1.53, 1.06], "O160": [-0.1, 0.0, -2.68], "O205": [1.69, 1.6, -1.6], "Si24": [-2.77, 0.65, 1.5], "Ge27": [-1.38, -0.67, 2.85], "Si19": [0.11, 3.27, 1.32], "Si9": [-1.23, -3.43, 0.09], "O156": [-1.94, -1.91, -2.45], "Si2": [2.84, -1.73, -1.66], "Si20": [3.21, 1.0, 1.63], "Si139": [-1.14, -0.96, -3.48], "Si28": [1.51, 2.11, 2.77], "Si6": [-2.85, -2.43, -1.22], "Si16": [-3.96, -0.69, -0.04], "Si26": [1.39, -3.08, 2.44], "Si15": [4.39, 2.13, -0.03], "Ge31": [4.19, -0.77, 2.75]}}, "change of HSE06's formation energy in a cell of twice the area, eV": 0.03, "higher_forms_without_the_electronic_search": {"r²SCAN": [{"eV_higher": 0.38, "net_spin_moment_mu_B": 0, "new_bonds_angstrom": {"Si11–O160": 1.71, "Si11–N209": 1.76, "Si12–O205": 1.7, "Si12–N209": 1.75, "Si17–N209": 1.81}, "broken_bonds_angstrom": {"Si8–Si11": 3.65, "Si11–Si19": 2.72, "Si12–Si17": 3.11}}, {"eV_higher": 0.65, "net_spin_moment_mu_B": 0, "new_bonds_angstrom": {"Si8–O160": 1.67, "Si11–O160": 1.67, "Si11–N209": 1.82, "Si12–O205": 1.69, "Si12–N209": 1.76, "Si17–N209": 1.85}, "broken_bonds_angstrom": {"Si8–Si11": 3.04, "Si12–Si17": 3.01, "Si139–O160": 3.81}}]}}, {"charge": "0", "formation_energy_eV": {"HSE06": 3.26, "HISS": 3.51, "r²SCAN": 2.94}, "in_HSE06": {"net_spin_moment_mu_B": 1, "atoms": [{"atom": "N209", "bonds_angstrom": {"Si12": 1.751, "Si17": 1.851, "Si11": 1.881}, "bond_angles_degrees": [111.9, 123.5, 124.0], "iao_charge": -0.99}, {"atom": "Si20", "bonds_angstrom": {"Ge31": 2.34, "Si28": 2.345, "Si15": 2.346}, "bond_angles_degrees": [109.9, 112.6, 114.2], "iao_charge": -0.03, "iao_charge_in_the_clean_stack": 0.02}, {"atom": "Si12", "bonds_angstrom": {"O205": 1.664, "O160": 1.667, "N209": 1.751, "Si2": 2.585}, "bond_angles_degrees": [103.6, 104.0, 110.3, 111.4, 112.0, 114.9], "iao_charge": 1.27, "iao_charge_in_the_clean_stack": -0.17}, {"atom": "Si17", "bonds_angstrom": {"N209": 1.851, "Ge27": 2.362, "Si9": 2.409, "Si26": 2.574}, "bond_angles_degrees": [90.7, 96.9, 100.1, 110.0, 117.2, 139.2], "iao_charge": 0.42, "iao_charge_in_the_clean_stack": 0.02}], "new_bonds_angstrom": {"Si11–N209": 1.88, "Si12–O160": 1.67, "Si12–O205": 1.66, "Si12–N209": 1.75, "Si17–N209": 1.85}, "broken_bonds_angstrom": {"Si12–Si17": 3.17, "Si12–Si20": 3.55}, "largest_move_of_a_host_atom_angstrom": {"within 5 Å": 1.54, "beyond": 0.42}, "hirshfeld_spins": {"Si20": 0.5}, "hyperfine_couplings_MHz": [{"atom": "Si20", "isotope": "Si-29", "isotropic": -245.5, "principal_values": [-375.6, -180.8, -180.2]}, {"atom": "Ge39", "isotope": "Ge-73", "isotropic": -14.8, "principal_values": [-19.5, -12.6, -12.1]}, {"atom": "N209", "isotope": "N-14", "isotropic": 5.4, "principal_values": [3.3, 3.3, 9.5]}, {"atom": "Si28", "isotope": "Si-29", "isotropic": 6.1, "principal_values": [3.6, 6.5, 8.1]}], "localised_orbitals": [{"eV": 0.97, "spin": "down", "filling": 0.0, "share_on_the_near_atoms": 0.54, "largest_shares": {"Si20": 0.36}}], "included_correction_for_periodic_images_eV": 0.0, "near_atoms_angstrom": {"N209": [0.0, 0.0, 0.0], "Si12": [0.99, 0.1, -1.44], "Si17": [-0.13, -1.52, 1.05], "Si11": [-1.09, 1.52, 0.2], "O160": [-0.11, 0.01, -2.69], "O205": [1.66, 1.61, -1.61], "Si24": [-2.79, 0.65, 1.51], "Ge27": [-1.39, -0.67, 2.86], "Si20": [3.01, 0.78, 1.4], "Si19": [0.1, 3.26, 1.33], "Si9": [-1.25, -3.43, 0.09], "O156": [-1.96, -1.9, -2.45], "Si2": [2.82, -1.72, -1.63], "Si28": [1.54, 2.06, 2.71], "Si139": [-1.15, -0.95, -3.46], "Si6": [-2.87, -2.42, -1.21], "Si16": [-3.99, -0.69, -0.03], "Si26": [1.39, -3.07, 2.43], "Si15": [4.35, 2.1, 0.0], "Ge31": [4.21, -0.69, 2.77]}}, "change of HSE06's formation energy in a cell of twice the area, eV": -0.01, "higher_forms_without_the_electronic_search": {"r²SCAN": [{"eV_higher": 0.37, "net_spin_moment_mu_B": 1, "new_bonds_angstrom": {"Si11–O160": 1.73, "Si11–N209": 1.79, "Si12–O205": 1.7, "Si12–N209": 1.74, "Si17–N209": 1.81}, "broken_bonds_angstrom": {"Si8–Si11": 3.24, "Si11–Si19": 2.7, "Si12–Si17": 3.09}}, {"eV_higher": 2.53, "net_spin_moment_mu_B": 1, "new_bonds_angstrom": {"Si11–N209": 1.83, "Si12–O205": 1.68, "Si12–N209": 1.81, "O160–N209": 1.51}, "broken_bonds_angstrom": {"Si12–Si17": 3.62}}]}}, {"charge": "−1", "formation_energy_eV": {"HSE06": 2.8, "HISS": 3.35, "r²SCAN": 2.37}, "in_HSE06": {"net_spin_moment_mu_B": 0, "atoms": [{"atom": "N209", "bonds_angstrom": {"Si2": 1.752, "Si12": 1.827, "Si17": 1.834}, "bond_angles_degrees": [111.1, 120.8, 124.0], "iao_charge": -1.04}, {"atom": "Si2", "bonds_angstrom": {"O187": 1.636, "O175": 1.657, "N209": 1.752, "Si13": 2.372}, "bond_angles_degrees": [96.8, 103.8, 108.6, 112.5, 114.2, 119.4], "iao_charge": 1.35, "iao_charge_in_the_clean_stack": 1.05}, {"atom": "Si12", "bonds_angstrom": {"O205": 1.691, "N209": 1.827, "Si20": 2.397, "Si11": 2.475}, "bond_angles_degrees": [94.2, 97.1, 98.5, 113.5, 123.9, 131.8], "iao_charge": 0.88, "iao_charge_in_the_clean_stack": -0.17}, {"atom": "Si11", "bonds_angstrom": {"O160": 1.792, "Si24": 2.391, "Si8": 2.468, "Si12": 2.475}, "bond_angles_degrees": [89.2, 90.3, 90.4, 109.5, 117.2, 158.5], "iao_charge": 0.38, "iao_charge_in_the_clean_stack": -0.14}, {"atom": "Si19", "bonds_angstrom": {"Si10": 2.364, "Si28": 2.365, "Ge25": 2.402}, "bond_angles_degrees": [99.0, 99.4, 104.5], "iao_charge": -0.15, "iao_charge_in_the_clean_stack": 0.02}, {"atom": "Si17", "bonds_angstrom": {"N209": 1.834, "Si9": 2.368, "Si26": 2.396, "Ge27": 2.49}, "bond_angles_degrees": [98.0, 101.5, 103.6, 110.5, 118.2, 122.3], "iao_charge": 0.43, "iao_charge_in_the_clean_stack": 0.02}], "new_bonds_angstrom": {"Si2–N209": 1.75, "Si11–Si12": 2.47, "Si11–O160": 1.79, "Si12–O205": 1.69, "Si12–N209": 1.83, "Si17–N209": 1.83}, "broken_bonds_angstrom": {"Si2–Si12": 3.11, "Si11–Si19": 2.8, "Si12–Si17": 3.02}, "largest_move_of_a_host_atom_angstrom": {"within 5 Å": 1.28, "beyond": 0.42}, "included_correction_for_periodic_images_eV": 0.04, "near_atoms_angstrom": {"Si12": [1.25, 0.55, -0.4], "Si11": [-1.08, 1.35, -0.68], "N209": [1.4, -1.27, -0.44], "Si17": [0.43, -2.05, 0.9], "O160": [-1.22, 0.43, -2.21], "Si24": [-2.41, 0.62, 1.16], "Ge27": [-0.97, -0.72, 2.48], "O205": [1.88, 1.58, -1.58], "Si20": [2.87, 0.94, 1.32], "Si19": [-0.02, 3.16, 1.18], "Si2": [2.76, -2.03, -1.24], "Si139": [-1.58, -0.69, -3.3], "Si9": [-1.17, -3.55, 0.0], "Si28": [1.54, 2.24, 2.7], "O156": [-2.04, -2.07, -2.6], "Si6": [-2.83, -2.49, -1.24], "Si16": [-3.9, -0.72, -0.08], "O175": [3.52, -0.9, -2.18], "Si8": [-2.93, 2.83, -1.39], "Si26": [1.59, -3.37, 2.52], "O187": [2.3, -3.18, -2.31], "Si10": [1.43, 4.56, -0.06], "Si13": [4.23, -3.4, 0.02], "Ge25": [-1.17, 4.65, 2.67]}}, "change of HSE06's formation energy in a cell of twice the area, eV": 0.11, "higher_forms_without_the_electronic_search": {"r²SCAN": [{"eV_higher": 0.62, "net_spin_moment_mu_B": 0, "new_bonds_angstrom": {"Si11–O160": 1.69, "Si11–O205": 1.69, "Si11–N209": 1.75, "Si12–N209": 1.84, "Si24–N209": 1.86}, "broken_bonds_angstrom": {"Si11–Si19": 3.18, "Si11–Si24": 3.04}}, {"eV_higher": 0.86, "net_spin_moment_mu_B": 0, "new_bonds_angstrom": {"Si11–O160": 1.67, "Si11–O205": 1.69, "Si11–N209": 1.67, "Si12–N209": 1.69}, "broken_bonds_angstrom": {"Si8–Si11": 2.69, "Si11–Si19": 3.4, "Si11–Si24": 3.55}}, {"eV_higher": 0.93, "net_spin_moment_mu_B": 0, "new_bonds_angstrom": {"Si11–N209": 1.86, "Si12–O160": 1.69, "Si12–O205": 1.67, "Si12–N209": 1.76, "Si17–N209": 1.85}, "broken_bonds_angstrom": {"Si12–Si17": 3.15, "Si12–Si20": 3.26}}, {"eV_higher": 1.01, "net_spin_moment_mu_B": 0, "new_bonds_angstrom": {"Si11–O160": 1.78, "Si11–N209": 1.95, "Si12–O205": 1.7, "Si12–N209": 1.73, "Si17–N209": 1.79}, "broken_bonds_angstrom": {"Si11–Si19": 2.7, "Si12–Si17": 3.0}}, {"eV_higher": 1.39, "net_spin_moment_mu_B": 0, "new_bonds_angstrom": {"Si11–N209": 1.7, "Si12–O160": 1.68, "Si12–O205": 1.67, "Si12–N209": 1.67}, "broken_bonds_angstrom": {"Si12–Si17": 3.69, "Si12–Si20": 3.45}}, {"eV_higher": 3.07, "net_spin_moment_mu_B": 0, "new_bonds_angstrom": {"Si11–N209": 1.83, "Si12–O205": 1.72, "Si12–N209": 1.84, "O160–N209": 1.52}, "broken_bonds_angstrom": {"Si12–Si17": 3.09}}]}}], "HSE06's levels beyond that range, without the electronic search, eV": {"−1/−2": 1.83, "−1/−3": 1.56}, "agreement_of_the_functionals": {"formation_energies_of_one_sign": "3 of 3"}, "run_times": ["r²SCAN relaxation in our DFT code (208 atoms): 37 s on 16 vCPUs (AMD EPYC).", "search of the defect's forms with the learned potential PET-MAD, 2 runs (208 atoms): 287 to 837 s each on 16 vCPUs (AMD EPYC, Intel Xeon).", "r²SCAN single point with a search for lower states in our DFT code (208 atoms): 97 s on 16 vCPUs (AMD EPYC).", "r²SCAN rough single points on the proposed forms in our DFT code, 5 runs (208 atoms): 31 to 144 s each on 16 vCPUs (AMD EPYC 9755, Intel Xeon 6975P-C, Intel Xeon Platinum 8488C).", "r²SCAN relaxation in our DFT code, 41 runs (208 atoms): 12 to 23 s each on one H100.", "relaxations with a learned potential, and not DFT, 9 runs (208 atoms): 6 to 14 s each on one shared H100.", "r²SCAN single point with a search for lower states in our DFT code, 5 runs (208 atoms): 11 to 29 s each on one H100.", "HSE06 relaxation in our DFT code (208 atoms): 221 s on 16 vCPUs (AMD EPYC).", "HSE06 single point with a search for lower states in our DFT code, 7 runs (208 atoms): 30 to 49 s each on one H100.", "HSE06 relaxation in our DFT code, 10 runs (208 to 416 atoms): 16 to 63 s each on one H100.", "HISS single point with a search for lower states in our DFT code, 3 runs (208 atoms): 44 to 45 s each on one H100.", "HISS single point with a search for lower states in our DFT code (208 atoms): 58 s on one H200.", "TASK single point with a search for lower states in our DFT code, 3 runs (208 atoms): 11 to 14 s each on one H100.", "TASK single point with a search for lower states in our DFT code (208 atoms): 91 s on 16 vCPUs (AMD EPYC).", "HSE06 relaxation in our DFT code (416 atoms): 40 s on one H200."]}